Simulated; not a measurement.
{"formula": "BaTe4O9", "space_group": "C2/c", "property": "relaxed structure and ground state", "method": {"name": "RPBE", "program": "dft", "in_general": "The crystal is relaxed with density functional theory in a plane-wave PAW code, using RPBE, a GGA functional, with spin. DFT starts from a learned potential's guess (PET-MAD or PET-OMat) where that lies near the starting structure, and from the starting structure too where the guess goes far. A few collinear magnetic orders are tried wherever a moment survives, and the relaxation keeps the starting symmetry unless such an order lowers it. All this is at 0 K, for perfectly ordered crystals, without zero-point energy, spin–orbit coupling, a Hubbard U or long-range dispersion forces."}, "structure": {"cell": {"a": 21.054, "b": 4.751, "c": 23.898, "beta": 112.28}, "sites": [["Ba", "8f", 0.2055, 0.2209, 0.1572], ["Te", "8f", 0.0507, 0.3181, 0.6578], ["Te", "8f", 0.0793, 0.3748, 0.5057], ["Te", "8f", 0.123, 0.1704, 0.2843], ["Te", "8f", 0.1947, 0.0418, 0.4515], ["O", "8f", 0.0033, 0.5301, 0.0567], ["O", "8f", 0.0686, 0.2989, 0.1841], ["O", "8f", 0.0994, 0.2042, 0.7491], ["O", "8f", 0.1164, 0.2884, 0.436], ["O", "8f", 0.1288, 0.2604, 0.6402], ["O", "8f", 0.1302, 0.3013, 0.0342], ["O", "8f", 0.172, 0.0478, 0.8632], ["O", "8f", 0.2069, 0.2301, 0.2763], ["O", "8f", 0.2395, 0.1816, 0.5501]], "relaxed_in": "RPBE", "starting_structure": "a measured one from the Crystallography Open Database", "before_relaxation": {"space_group": "C2/c", "cell": {"a": 19.535, "b": 4.51, "c": 23.302, "beta": 112.96}, "sites": [["Ba", "8f", 0.2089, 0.2107, 0.1594], ["Te", "8f", 0.0375, 0.3275, 0.6524], ["Te", "8f", 0.0836, 0.3452, 0.5083], ["Te", "8f", 0.1106, 0.1676, 0.2807], ["Te", "8f", 0.1973, 0.0111, 0.4479], ["O", "8f", 0.006, 0.4947, 0.0564], ["O", "8f", 0.0568, 0.2752, 0.182], ["O", "8f", 0.0871, 0.2217, 0.7457], ["O", "8f", 0.112, 0.2554, 0.4341], ["O", "8f", 0.125, 0.2687, 0.6415], ["O", "8f", 0.1365, 0.3125, 0.0308], ["O", "8f", 0.1646, 0.0807, 0.8602], ["O", "8f", 0.2016, 0.2295, 0.2758], ["O", "8f", 0.2388, 0.1763, 0.5533]]}}, "values": {"volume_Å3_per_atom": 19.75, "density_g_per_cm3": 4.75, "formation_energy_eV_per_atom": -1.213, "band_gap_eV": 3.04, "least_direct_gap_eV": 3.16, "magnetic_order": "none"}, "measured": ["Measured at an unlisted temperature: a = 19.535 Å, b = 4.510 Å, c = 23.302 Å and β = 112.96° (Johnston and Harrison, Journal of the American Chemical Society, 2002; COD 4114761). The relaxed volume is 17.0% larger. In the measured cell, the relaxed fractional coordinates put every atom within 0.25 Å of its measured place. One Te atom's 3 nearest O in the measured crystal lie at a mean of 1.93 Å, and in the relaxed one the same atoms lie at a mean of 1.98 Å. Either the calculation or the measurement may be at fault, since published coordinates are often much less sure than the cell."], "notes_on_the_results": {"notes": ["Relaxed BaTe₄O₉: space group C2/c, 56 atoms in the primitive cell, 19.75 Å³ per atom, 4.75 g/cm³", "Neighbours: Ba has 9 O at 2.74 to 3.48 Å [1 more O at 3.88 Å]. Te1 and Te2 have 4 O (3 at 1.85 to 2.13 and 1 at 2.35 to 2.39 Å). Te3 and Te4 have 4 O (3 at 1.87 to 2.05 and 1 at 2.28 to 2.31 Å). O1 has 3 Te (1 at 1.96, 1 at 2.35 and 1 at 2.39 Å). O2 and O9 have 2 Te (1 at 1.91 to 1.92 and 1 at 2.28 to 2.31 Å) (101 to 123° apart) and 1 Ba at 3.20 to 3.48 Å. O3 and O4 have 2 Te at 1.94 to 2.13 Å (120 to 129° apart). O5 has 1 Te at 1.87 Å and 2 Ba at 2.74 and 2.89 Å. O6 has 1 Te at 1.85 Å and 1 Ba at 2.79 Å. O7 has 2 Te at 2.02 and 2.05 Å (134° apart) and 1 Ba at 3.01 Å. O8 has 1 Te at 1.87 Å and 3 Ba (1 at 2.84, 1 at 3.02 and 1 at 3.09 Å).", "Formation energy: −1.213 eV per atom, from bcc Ba (space group Im-3m), trigonal Te (space group P3_121) and O₂ molecules.", "Magnetism: no moments survive from a start with parallel spins.", "Band gap (RPBE): 3.04 eV, indirect, from the zone-boundary point k = (0.5, 0.5, 0) to a point near k = (0.74, 0.09, −0.65). The least direct gap is 3.16 eV, at a point near k = (0, 0.44, 0). Here k is in the reciprocal axes of the conventional cell."]}, "run_times": {"this_calculation": ["The learned potential PET-MAD, first guess at the structure, which DFT may not use (56 atoms): 16 s on 4 vCPUs (AMD EPYC).", "RPBE single point, 2 runs (56 atoms): 22 s (45 k-points) and 37 s (12 k-points, spin-polarised) on 16 vCPUs.", "RPBE relaxation, 2 runs (56 atoms, 12 k-points): 12 s (2 steps) and 51 s (13 steps) on 16 vCPUs.", "RPBE single point with band energies, 3 runs (56 atoms, 12 k-points): from 22 s (bands at 15 k-points) to 42 s (bands at 42 k-points) on 16 vCPUs (AMD EPYC), summing to 1.7 min.", "Together these used 60 vCPU-minutes."]}}